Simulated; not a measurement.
{"formula": "Na3Y(PO4)2", "space_group": "C2/m", "property": "spin–orbit splittings at the band edges", "method": {"name": "r²SCAN with spin–orbit coupling", "program": "dft", "known_error": "In our tests on 11 semiconductors with no atom heavier than tellurium, r²SCAN's split-off energies were typically 5% under the measured ones (in Carrier and Wei, arXiv:cond-mat/0403409), while its gaps are usually too narrow, and its spin splittings have had only one test against measurement (Sakano et al., arXiv:1205.3005)."}, "notes": ["The bands, and so the gap, were made self-consistent with spin–orbit coupling, with no atom moved.", "The crystal has an inversion, which with time reversal keeps every level twofold, so no band's spins are split.", "Coordinates of k are in the reciprocal axes of the conventional cell.", "The remaining notes are on the crystal's structure and ground state.", "The gap in r²SCAN is typically 20 to 30% too narrow, by our tests."], "caution": "The crystal's structure or ground state is in some doubt; see the notes after the results.", "structure": {"cell": {"a": 8.83, "b": 5.599, "c": 7.027, "beta": 90.32}, "sites": [["Na", "2a", 0, 0, 0], ["Na", "4i", 0.3153, 0, 0.2088], ["Y", "2c", 0, 0, 0.5], ["P", "4i", 0.3472, 0, 0.7267], ["O", "4i", 0.2536, 0, 0.5411], ["O", "4i", 0.2433, 0, 0.8973], ["O", "8j", 0.0476, 0.2759, 0.2699]], "relaxed_in": "r²SCAN", "starting_structure": "a calculated one, made by putting other elements into a structure from the Materials Project or the Crystallography Open Database and relaxing it with the learned potential PET-OMat"}, "values": {"r²SCAN_gap_without_the_coupling_eV": 5.61, "r²SCAN_gap_with_the_coupling_eV": 5.61, "valence_top_at": "near k = (0.94, 0, 0.01)", "conduction_bottom_at": "Γ", "valence_spin_splitting_meV": 0, "valence_spin_splitting_coefficient_α_eV_Å": 0, "conduction_spin_splitting_meV": 0, "conduction_spin_splitting_coefficient_α_eV_Å": 0}, "ground_state": {"method": "r²SCAN", "program": "dft", "energy_above_hull_meV_per_atom": 11, "magnetic_order": "none"}, "notes_on_the_results": {"notes": ["Without the coupling, neither edge is a threefold level that lies clear of the other bands, so no split-off energy is given.", "The remaining notes are on the crystal's structure and ground state.", "The crystal lies 11 meV per atom above another structure of this formula, one built by analogy with a form of K₃HoP₂O₈, in space group P-1."]}, "run_times": {"this_property": ["r²SCAN+SOC single point with band energies (14 atoms, 48 k-points, with a search for the band edges over many further k-points): 11 s on 16 vCPUs (Intel Xeon)."]}}